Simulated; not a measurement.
{"material": "amorphous Hf₄₆Al₂₆La₁₅Zr₁₃ oxide", "nominal_atomic_percent": {"Al": 9.3, "Hf": 16.46, "La": 5.37, "O": 64.22, "Zr": 4.65}, "how_its_cells_were_made": "The learned potential PET-MAD-S 1.6 cooled 6 melts of about 100 atoms (starting temperature 4000 to 4500 K) at 88 to 99 K/ps, with its pressure corrected to DFT's, to 45% of their starting temperature, and then to 300 K in a few ps. VASP, in r²SCAN+rVV10 without spin, then relaxed each glass's atoms and volume at 0 K. Springs kept the hot anions from pairing. So fast a quench leaves more disorder than a real glass has, and the composition may really crystallise or unmix.", "cell": "Number 1 of 6. One cell's values scatter about the glass's.", "atoms_in_the_cell": {"Al": 9, "Hf": 16, "La": 5, "O": 63, "Zr": 5}, "structure": {"method": "A learned potential's quench, last relaxed in r²SCAN+rVV10 by our DFT code.", "cubic_cell_side_angstrom": 10.722, "positions_angstrom": {"Al": [[4.86, 9.94, 2.13], [5.34, 3.12, 9.49], [1.46, 6.85, 6.41], [4.28, 4.91, 7.07], [5.18, 10.43, 5.38], [1.86, 9.84, 2.9], [8.93, 4.99, 4.58], [7.21, 9.53, 7.43], [7.42, 8.34, 0.69]], "Hf": [[9.68, 4.48, 7.84], [6.99, 2.98, 6.38], [7.11, 6.19, 8.58], [8.21, 0.08, 4.89], [3.14, 1.88, 0.43], [10.33, 1.09, 6.99], [2.93, 1.94, 7.68], [1.29, 4.17, 5.73], [3.96, 7.37, 3.8], [5.45, 10.53, 9.87], [5.0, 5.65, 0.45], [5.64, 4.69, 3.94], [0.23, 2.33, 10.28], [7.18, 7.88, 3.99], [4.13, 7.91, 8.42], [2.47, 7.93, 0.46]], "La": [[1.76, 4.89, 2.37], [10.45, 7.6, 3.55], [8.58, 5.19, 0.94], [9.85, 2.36, 2.86], [10.09, 8.11, 8.35]], "O": [[4.28, 3.67, 0.25], [5.44, 8.47, 2.97], [6.12, 5.31, 2.05], [7.79, 7.93, 7.85], [0.96, 8.86, 10.09], [3.47, 6.63, 9.93], [3.87, 0.54, 6.29], [2.95, 2.9, 5.88], [2.05, 0.32, 4.15], [9.77, 4.99, 3.02], [2.73, 5.54, 6.59], [1.33, 0.87, 0.6], [6.47, 1.84, 10.6], [6.55, 1.13, 5.69], [5.17, 2.8, 3.36], [6.69, 9.37, 5.58], [3.14, 9.4, 1.81], [6.47, 7.12, 10.46], [3.91, 9.17, 10.02], [7.32, 10.6, 8.94], [9.88, 1.17, 5.0], [1.08, 6.02, 4.79], [2.51, 8.09, 7.37], [4.1, 3.62, 8.22], [6.49, 2.52, 8.26], [0.26, 3.6, 1.06], [9.03, 6.0, 9.27], [0.29, 6.02, 7.5], [1.01, 6.94, 1.47], [4.11, 8.88, 5.36], [7.78, 4.84, 7.25], [8.87, 10.26, 6.86], [9.35, 3.43, 9.61], [8.78, 2.38, 7.35], [2.04, 2.55, 9.52], [7.99, 7.42, 2.11], [0.69, 2.96, 7.39], [1.25, 3.2, 4.03], [2.81, 2.54, 2.25], [4.82, 0.24, 3.66], [6.32, 4.67, 9.84], [0.52, 8.42, 6.05], [1.5, 0.38, 7.16], [6.3, 9.7, 0.89], [10.12, 0.72, 9.04], [8.92, 8.87, 10.63], [7.56, 3.89, 4.53], [5.46, 9.39, 8.01], [8.51, 6.64, 4.8], [0.25, 9.71, 2.27], [3.7, 6.73, 1.74], [3.69, 5.28, 3.84], [9.94, 4.24, 5.77], [5.37, 4.11, 5.94], [4.63, 0.71, 1.1], [4.23, 1.33, 9.28], [7.78, 0.93, 3.09], [7.85, 3.21, 1.76], [9.39, 1.22, 0.6], [2.09, 8.42, 3.96], [5.19, 6.31, 7.74], [5.7, 6.62, 4.67], [8.73, 9.19, 3.95]], "Zr": [[10.42, 10.13, 0.39], [6.44, 1.89, 2.02], [3.31, 1.95, 4.08], [8.11, 1.69, 9.35], [2.28, 9.64, 5.85]]}}, "density": {"method": "The volume that VASP's r²SCAN+rVV10 gave after the learned potential's quench.", "known_error": "It was 4% from the measured density (root mean square) in 45 oxide glasses and dense films.", "g_per_cm3": 7.08}, "thermal_conductivity": {"method": "Calculated by the harmonic theory of Allen and Feldman, in r²SCAN+rVV10 without spin, by our plane-wave PAW DFT code. That relaxed the cell's atoms again at its volume, to 0.003 eV/Å, and found its force constants by perturbation theory, at 500 eV and Γ. They were interpolated to 4×4×4 wavevectors, with the long-ranged forces of the Born charges. A mode's diffusivity sums its couplings to the others by the heat flux, and we gave that sum's delta function a Gaussian's standard deviation of 1.2 meV, which is four spacings of the lower half of the modes. The modes have Bose–Einstein statistics, and the structure is frozen at every temperature. Anharmonicity, the long free paths of sound waves, any electrons' heat and a film's interfaces are left out.", "known_error": "It usually reads low, and it failed its check on films. For about 55 bulk oxide glasses at room temperature, it gave a median 0.8 of the measured value, and 0.65 to 1.1 for eight in ten. About a quarter of those were measured as diffusivities, which we multiplied by our own heat capacities. For 19 oxide and nitride films the median was 0.8 too, but that range was 0.5 to 1.6, and it predicted the changes between one laboratory's films no better than assuming none. In–Zn and In–Ga–Zn oxides read 0.45 to 0.75, and no oxide of Hf or Zr could be checked. Other temperatures are nearly unchecked, and the cold values can be much lower still, as Si₃N₄'s was at 100 K.", "at_300_k_w_per_m_k": 0.808, "along_x_y_and_z_at_300_k_w_per_m_k": [0.833, 0.824, 0.766], "by_temperature_w_per_m_k": {"100 K": 0.374, "150 K": 0.532, "200 K": 0.654, "250 K": 0.743, "300 K": 0.808, "400 K": 0.889, "500 K": 0.935, "600 K": 0.963}}, "dielectric_response": {"method": "Perturbation theory in r²SCAN+rVV10 by our DFT code, on a shifted 2×2×2 mesh, with the ions' part from the harmonic modes at Γ. One soft mode can dominate that part in a cell.", "known_error": "These weren't themselves checked against measurements. In 356 oxide cells both constants were a median 2% above those of a method in VASP, whose static constant erred by about 25% against measured oxides. That one was 1.6 to 1.8 times too high for five of nine films with much La or Zr, and only 0.4 to 0.6 of the four highest measured constants, those of Nb₂O₅, SrTa₂O₆, LaLuO₃ and a bismuth borate.", "electronic_dielectric_constant": 4.04, "static_dielectric_constant": 18.0, "mean_born_charges_e": {"Al": 3.0, "Hf": 4.84, "La": 4.2, "O": -2.38, "Zr": 4.93}}, "run_times": ["r²SCAN+rVV10 relaxation, perturbation theory with a field and Allen–Feldman sums in our DFT code (98 atoms): 622 s on 16 vCPUs (AMD EPYC)."]}